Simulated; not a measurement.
{"formula": "Cr3MoSe8", "space_group": "Pm", "property": "electric field gradients and quadrupole couplings", "method": {"name": "r²SCAN+rVV10", "program": "dft", "known_error": "In our tests on 74 crystals, none a known magnet or with a U, 83 quadrupole couplings lay typically 10% from the measured ones, but small ones can be far off, and in four salts with nearly degenerate d orbitals Fe's Mössbauer splittings were mostly 1.6 to 3 times too large."}, "notes": ["The gradients are for atoms at rest. Vzz is the tensor's principal value of largest size. A coupling is the size of eQVzz/h, for the isotope's tabulated quadrupole moment Q (Stone, IAEA, INDC(NDS)-0833, 2021). A site's number counts its element's sites in the structure's order.", "The gradients are those of the magnetic state, whose order, uneven filling of the orbitals or slight distortion can give a site a gradient or an asymmetry that the structure's symmetry forbids. Where it makes a site's atoms differ, the largest is given. An NQR line leaves out the hyperfine field of that order, which would split it.", "The remaining notes are on the crystal's structure and ground state.", "r²SCAN+rVV10 can give a metal moments that are too large, or that the real one lacks, and can choose the wrong order."], "caution": "Some of these results are doubtful; see the notes after them.", "values": {"sites": {"Cr1": {"Vzz_1e21_V_per_m2": -4.27, "asymmetry": 0.73, "Vzz_axis": "at 50° to its shortest bond (to Se)", "isotope": "53Cr", "quadrupole_coupling_size_MHz": 15.5, "highest_NQR_line_MHz": 8.4}, "Cr2": {"Vzz_1e21_V_per_m2": -2.23, "asymmetry": 0.91, "Vzz_axis": "at 49° to its shortest bond (to Se)", "isotope": "53Cr", "quadrupole_coupling_size_MHz": 8.08, "highest_NQR_line_MHz": 4.56}, "Cr3": {"Vzz_1e21_V_per_m2": -4.22, "asymmetry": 0.72, "Vzz_axis": "at 50° to its shortest bond (to Se)", "isotope": "53Cr", "quadrupole_coupling_size_MHz": 15.3, "highest_NQR_line_MHz": 8.29}, "Mo": {"Vzz_1e21_V_per_m2": -8.88, "asymmetry": 0.47, "isotope": "95Mo", "quadrupole_coupling_size_MHz": 4.72, "highest_NQR_line_MHz": 1.36}, "Se1": {"Vzz_1e21_V_per_m2": -11.6, "asymmetry": 0.44}, "Se2": {"Vzz_1e21_V_per_m2": -11.2, "asymmetry": 0.45}, "Se3": {"Vzz_1e21_V_per_m2": -12.3, "asymmetry": 0.1}, "Se4": {"Vzz_1e21_V_per_m2": -11.7, "asymmetry": 0.13}, "Se5": {"Vzz_1e21_V_per_m2": -12.1, "asymmetry": 0.12}, "Se6": {"Vzz_1e21_V_per_m2": -12.1, "asymmetry": 0.12}, "Se7": {"Vzz_1e21_V_per_m2": -9.79, "asymmetry": 0.15}, "Se8": {"Vzz_1e21_V_per_m2": -9.58, "asymmetry": 0.16}}}, "structure": {"cell": {"a": 5.705, "b": 3.318, "c": 12.985, "beta": 98.38}, "sites": [["Cr", "1a", 0, 0, 0], ["Cr", "1a", 0.5044, 0, 0.5003], ["Cr", "1b", 0.5001, 0.5, 0.0004], ["Mo", "1b", 0.9982, 0.5, 0.5002], ["Se", "1a", 0.1307, 0, 0.3745], ["Se", "1a", 0.2142, 0, 0.6262], ["Se", "1a", 0.6256, 0, 0.8785], ["Se", "1a", 0.7067, 0, 0.1226], ["Se", "1b", 0.1255, 0.5, 0.878], ["Se", "1b", 0.2059, 0.5, 0.122], ["Se", "1b", 0.6175, 0.5, 0.3761], ["Se", "1b", 0.7, 0.5, 0.6246]], "relaxed_in": "r²SCAN+rVV10", "starting_structure": "a guess, made by putting other elements into another crystal's structure, and relaxing or resizing it with learned potentials"}, "ground_state": {"method": "r²SCAN+rVV10", "program": "dft", "energy_above_hull_meV_per_atom": 129, "magnetic_order": "antiferromagnetic"}, "notes_on_the_results": {"notes": ["By Löwdin's projections, Cr1's d orbitals hold 4.98 electrons, and dxy + dx²−y² − (dxz + dyz)/2 − dz² is −0.06, with z along the axis of Vzz; Cr2's d orbitals hold 5.06 electrons, and dxy + dx²−y² − (dxz + dyz)/2 − dz² is +0.05, with z along the axis of Vzz; Cr3's d orbitals hold 4.98 electrons, and dxy + dx²−y² − (dxz + dyz)/2 − dz² is −0.05, with z along the axis of Vzz. These counts move charge from anions to cations, so they compare only between sites with like neighbours, and to about 0.03 electron. A positive imbalance makes Vzz more positive, but uneven p orbitals, which aren't counted, often outweigh it.", "At Mo, Se1, Se2, Se3, Se4, Se5, Se6, Se7 and Se8, a coarser mesh of k-points may change the gradient by up to a quarter, or by 0.04 × 10²¹ V/m² where it is small.", "Where the asymmetry is near 1, Vzz's sign and axis say little.", "The remaining notes are on the crystal's structure and ground state.", "The crystal's relaxation moved far from the starting structure.", "Another structure of this formula, one built by analogy in space group P-6m2, lies 5 meV per atom below the crystal.", "The ground state's bands, in r²SCAN+rVV10, touch or overlap only slightly, and that functional can close a real gap."]}, "run_times": {"this_property": ["r²SCAN+rVV10 single point with electric field gradients (24 atoms, 400 k-points, spin-polarised): 6.5 min on 32 vCPUs (AMD EPYC).", "r²SCAN+rVV10 single point with electric field gradients (24 atoms, 192 k-points, spin-polarised): 4.1 min on 16 vCPUs (AMD EPYC).", "r²SCAN+rVV10 single point (24 atoms, 192 k-points, spin-polarised): 7.7 min on 16 vCPUs (AMD EPYC).", "Together these used 6.6 vCPU-hours."]}}